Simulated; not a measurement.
{"formula": "Zn2TeSe", "space_group": "P-4m2", "property": "Raman spectrum", "method": {"name": "harmonic modes at Γ, from force constants by displacements in r²SCAN+rVV10, and Born charges and Raman tensors by perturbation theory in r²SCAN, with Placzek's formula for a powder's areas at 532 nm and 300 K, off resonance", "program": "The DFT code, with our own scripts for the modes, their symmetries and their areas", "known_error": "In our tests on 40 insulators, half of 110 measured Raman lines were met within 1.4%, and nine in ten within 7%; the line of largest area was the one that is measured strongest in 8 of 10 crystals (whose spectra we took from memory), and no efficiency was set against a measured one."}, "notes": ["Strongest means of largest area. Widths aren't calculated, and a narrow line may stand taller.", "The values leave out spin–orbit coupling.", "The remaining notes are on the crystal's structure and ground state.", "The gap in r²SCAN+rVV10 is typically 20 to 30% too narrow, by our tests.", "With spin–orbit coupling a gap in r²SCAN+rVV10 is usually too narrow, so it needn't be nearer the real one than the gap without."], "caution": "Some of these results are doubtful; see the notes after them.", "structure": {"cell": {"a": 4.152, "c": 5.847}, "sites": [["Zn", "2g", 0, 0.5, 0.2686], ["Te", "1a", 0, 0, 0], ["Se", "1c", 0.5, 0.5, 0.5]], "relaxed_in": "r²SCAN+rVV10", "starting_structure": "an ordered model of a disordered alloy, made by putting other elements into a structure from the Materials Project or the Crystallography Open Database and relaxing it with the learned potential PET-OMat"}, "values": {"lines_allowed_by_symmetry": 6, "strongest_line_cm-1": 191, "strongest_line_percent_of_area": 80, "strongest_line_efficiency_1e-9_per_cm_per_sr": 230, "total_efficiency_1e-9_per_cm_per_sr": 280, "lines": [{"frequency_cm-1": 61, "symmetry": "E", "area_percent_of_strongest": 16, "kinetic_energy_and_motion": "Zn 55%, Te 23%, Se 21%"}, {"frequency_cm-1": 168, "symmetry": "B2", "area_percent_of_strongest": 5, "kinetic_energy_and_motion": "Te 57%, Se 34%; stretches Zn–Te"}, {"frequency_cm-1": 190, "symmetry": "E", "area_percent_of_strongest": "<1", "kinetic_energy_and_motion": "Zn 63%, Te 37%; stretches Zn–Te"}, {"frequency_cm-1": 191, "symmetry": "A1", "area_percent_of_strongest": 100, "kinetic_energy_and_motion": "Zn 100%"}, {"frequency_cm-1": 195, "symmetry": "B2", "area_percent_of_strongest": "<1", "kinetic_energy_and_motion": "Zn 53%, Se 43%; stretches Zn–Se"}, {"frequency_cm-1": 196, "symmetry": "E", "area_percent_of_strongest": 2, "kinetic_energy_and_motion": "Se 55%, Zn 43%; stretches Zn–Se"}], "optical_modes_by_where_symmetry_allows_them": {"Raman": "A1", "Raman and infrared": "2B2 + 3E"}, "mean_electronic_permittivity": 7.18}, "ground_state": {"method": "r²SCAN+rVV10", "program": "dft", "energy_above_hull_meV_per_atom": 25, "magnetic_order": "none"}, "notes_on_the_results": {"notes": ["With a least direct gap of only 1.47 eV in r²SCAN+rVV10, the Raman strengths are rough, and in our test a gap of 1.2 eV gave ZnO the wrong strongest line. They grow fast as a gap narrows, so any error in the gap shows in them, and a laser of 2.33 eV that is near the real gap, or above it, gives other strengths, by resonance.", "Polar modes are given at their transverse frequencies, with only the Raman area that is scattered within about 15 cm⁻¹ of those. Their longitudinal and oblique waves scatter at other frequencies, up to 229 cm⁻¹, and are left out of the lines, the total and the shares.", "A separate calculation of its harmonic spectrum, by frozen waves, found no imaginary mode at its own wavevectors.", "The remaining notes are on the crystal's structure and ground state.", "Another structure of this formula, one from Alexandria in space group I-42d, lies 11 meV per atom below the crystal."]}, "run_times": {"this_property": ["r²SCAN+rVV10 finite-difference Γ-point phonons with their ground state (4 atoms, 216 k-points): 17 s on 16 vCPUs (AMD EPYC 9R45).", "r²SCAN DFPT permittivity and Born charges with their ground state (4 atoms, 216 k-points, 1,000-point k-mesh for the density and further k-points of its own for the field's response): 64 s on 4 vCPUs (AMD EPYC).", "r²SCAN DFPT Raman tensors and χ⁽²⁾ with their ground state (4 atoms, 144 k-points, 968-point k-mesh for the density and further k-points of its own for the field's response): 2.1 min on 16 vCPUs (AMD EPYC).", "Together these used 42 vCPU-minutes."]}}